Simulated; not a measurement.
{"formula": "Ta2Co3Rh3", "space_group": "Pmmm", "property": "relaxed structure and formation energy", "method": {"name": "r²SCAN", "program": "dft", "known_error": "On magnetic metals in our tests, it missed measured formation enthalpies by 0.08 eV per atom and volumes by 2% on average. Its competing phases and elements may have used any of our builds. Put on one zero, their energies agreed within 0.13 meV per atom in nine of ten, but about one magnetic run in fifty ended in another state."}, "notes": ["A learned potential took the relaxation's first steps, and DFT finished it. No distortion of lower symmetry was looked for, except any that an order of spins or orbitals brings, so the crystal may be unstable against one.", "The values with spin–orbit coupling rest on a further run, with no atom moved and the spins started along c. All the others leave it out.", "The hull is built from a list of measured and predicted phases of these elements, in the same method. Most of those were relaxed by a learned potential and then loosely by DFT, which in a few left the potential's cell as it was.", "In our tests the cohesive energies of 22 transition metals missed by 0.4 eV per atom on average, and a compound carries its elements' errors in proportion.", "The states at the Fermi level are averaged over about 0.1 eV.", "A label such as Co1 counts that element's sites, in the structure's order.", "The formation energy is relative to bcc Ta, ferromagnetic fcc Co (lower in r²SCAN than its usual form) and fcc Rh.", "Our list of phases has no other structure of this formula, so none was compared.", "r²SCAN puts the magnetic metals Cr, Fe and Co too low in energy beside many of their compounds, so one that has been made can seem unstable, most of all where that element is among its competing phases. In our tests, the formation energies of CoSb, Co₂P, Zr₂Co, HfCo₂, FeGe, FeSi and Cr₃Si lay about 0.1 to 0.2 eV per atom above measured ones, but those of Pt's alloys with Cr or Fe (CrPt₃, FePt, FePt₃ and Fe₃Pt) lay about as far below.", "r²SCAN can give a metal moments that are too large, or that the real one lacks, and can choose the wrong order."], "values": {"formation_energy_eV_per_atom": -0.362, "energy_above_hull_meV_per_atom": 20, "cohesive_energy_eV_per_atom": 6.16, "band_gap_eV": 0.0, "states_at_fermi_level_per_eV_per_atom": 0.54, "unenhanced_sommerfeld_coefficient_mJ_per_K2_per_mol_of_atoms": 1.27, "density_g_per_cm3": 13.11, "volume_Å3_per_atom": 13.42, "magnetic_order": "ferromagnetic", "kind_of_order_is_decided_in_this_method": true, "net_moment_μB_per_formula_unit": 3.41, "formation_energy_with_spin_orbit_eV_per_atom": -0.365, "band_gap_with_spin_orbit_eV": 0.0, "states_at_fermi_level_with_spin_orbit_per_eV_per_atom": 0.54, "dimensions_of_bonding": 3, "is_polar": false, "nearest_neighbours_Å": {"Co–Rh": 2.63, "Ta–Co": 2.63}, "neighbours": {"Ta": "6 Co (2 at 2.63, 2 at 2.65 and 2 at 2.73 Å) and 6 Rh (4 at 2.64 and 2 at 2.71 Å) [cuboctahedron]", "Co1": "4 Ta at 2.63 Å, 4 Co at 2.64 Å and 4 Rh at 2.65 Å [cuboctahedron]", "Co2": "4 Rh at 2.63 Å, 4 Co at 2.64 Å and 4 Ta at 2.65 Å [cuboctahedron]", "Co3": "8 Rh (4 at 2.64 and 4 at 2.71 Å) and 4 Ta at 2.73 Å [cuboctahedron]", "Rh1": "4 Co at 2.64 Å, 4 Ta at 2.71 Å and 4 Rh at 2.73 Å [cuboctahedron]", "Rh2": "6 Co (2 at 2.63, 2 at 2.65 and 2 at 2.71 Å), 4 Ta at 2.64 Å and 2 Rh at 2.73 Å [cuboctahedron]"}, "shortest_distances_of_other_pairs_Å": {"Ta–Ta": 3.71}, "lowest_mixture_of_other_formulas": [{"formula": "TaRh2", "space_group": "I4_1/amd", "share_of_atoms": 0.562, "formation_energy_eV_per_atom": -0.633, "structure_is_from": "our own calculations"}, {"formula": "Co", "share_of_atoms": 0.312}, {"formula": "TaCo", "space_group": "Pm-3m", "share_of_atoms": 0.125, "formation_energy_eV_per_atom": -0.207, "structure_is_from": "the Materials Project"}], "energy_above_that_mixture_meV_per_atom": 20}, "structure": {"cell": {"a": 3.708, "b": 3.769, "c": 7.68}, "sites": [["Ta", "2q", 0, 0, 0.2434], ["Co", "1b", 0.5, 0, 0], ["Co", "1e", 0, 0.5, 0], ["Co", "1g", 0, 0.5, 0.5], ["Rh", "1d", 0.5, 0, 0.5], ["Rh", "2t", 0.5, 0.5, 0.2421]], "relaxed_in": "r²SCAN", "before_relaxation": {"source": "a calculated one from the Alexandria database", "space_group": "Pmmm", "cell": {"a": 3.771, "b": 3.799, "c": 7.534}, "sites": [["Ta", "2q", 0, 0, 0.2426], ["Co", "1b", 0.5, 0, 0], ["Co", "1e", 0, 0.5, 0], ["Co", "1g", 0, 0.5, 0.5], ["Rh", "1d", 0.5, 0, 0.5], ["Rh", "2t", 0.5, 0.5, 0.2423]]}}, "run_times": {"relaxation_and_ground_state": ["The learned potential PET-OMat, first guess at the structure, which DFT may not use (8 atoms): 6 s on 4 vCPUs (Intel Xeon).", "r²SCAN single point, 9 runs (8 atoms): from 6 s (100 k-points, spin-polarised) to 43 s (432 k-points, spin-polarised, light settings) on 4 vCPUs (AMD EPYC), summing to 3.4 min.", "r²SCAN single point, 14 runs (spin-polarised): from 17 s (8 atoms, 800 k-points) to 32 s (16 atoms, 216 k-points, light settings) on 16 vCPUs, summing to 6.1 min.", "r²SCAN relaxation, 3 runs (spin-polarised): from 27 s (8 atoms, 392 k-points, 10 steps) to 40 s (16 atoms, 180 k-points, 5 steps) on 16 vCPUs (AMD EPYC), summing to 97 s.", "r²SCAN single point with band energies (8 atoms, 800 k-points, bands at 342 k-points, spin-polarised): 24 s on 16 vCPUs (AMD EPYC).", "r²SCAN single point with density of states (8 atoms, 160 k-points, 1,280-point k-mesh for the density of states, spin-polarised): 17 s on 16 vCPUs (AMD EPYC).", "r²SCAN+SOC single point with density of states (8 atoms, 160 k-points, 1,280-point k-mesh for the density of states): 32 s on 16 vCPUs (AMD EPYC).", "Together these used 2.6 vCPU-hours."]}}